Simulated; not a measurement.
{"formula": "Pd4Pt3Cu2", "space_group": "C2/m", "property": "orbital make-up of the electronic states", "method": {"name": "r²SCAN, with Löwdin's projections of the states", "program": "our DFT code", "known_error": "In our tests on 61 crystals, our DFT code and VASP agreed within 0.05 eV on a centre and 1 point on a share nine times in ten, but another choice of orbitals often changes a share by 10 to 60% of itself, and typically moves a centre by 0.1 eV, or by 0.3 for an early metal's d and 0.7 for a metal's p."}, "notes": ["Our DFT code projects the states on free atoms' orbitals, made orthogonal by Löwdin's method, and our own script averages over energy, so counts and shares are approximate.", "A shell's centre is the mean energy of the middle 80% of its filled states, over all its element's atoms, and its marks are the means around their 10% and 90% points. Its count includes its share of the bonds, so a formally empty shell has one too.", "Energies are from the Fermi level, and states are counted down to −12 eV. A shell may have gaps between its marks, so its centre is a mean and needn't be a level. Weight in a distant band can pull a mark far out, and the centre too.", "Densities of states are of both spins, and are converged to about 5%, except beside narrow peaks and in dips. Those at the Fermi level are averaged over about 0.1 eV, so beside a steep edge they take in its tail.", "The rest of the states lies in shells that aren't named, such as most elements' outer s, or in no orbital, as between the atoms. Most metals' empty p shells aren't projected on, so their neighbours' counts and shares take in part of that weight.", "These states are calculated without spin–orbit coupling, which would split Pt 5d."], "values": {"filled_shells": {"Pd 4d": {"electrons_per_atom": 9.3, "centre_eV": -2.79, "lower_mark_eV": -5.1, "upper_mark_eV": -0.6}, "Pt 5d": {"electrons_per_atom": 9.0, "centre_eV": -3.1, "lower_mark_eV": -5.4, "upper_mark_eV": -0.6}, "Cu 3d": {"electrons_per_atom": 9.7, "centre_eV": -2.18, "lower_mark_eV": -3.9, "upper_mark_eV": -0.8}}, "states_at_the_fermi_level_per_eV_per_atom": 1.02, "mean_states_per_eV_per_atom_in_ranges_from_the_fermi_level": {"−1.5 to 0 eV": 1.64, "−0.3 to 0 eV": 1.15, "0 to 0.3 eV": 0.89, "0 to 1.5 eV": 0.42}, "shares_at_the_fermi_level_percent": {"Pd 4d": 44, "Pt 5d": 42, "Cu 3d": 7, "the rest": 7}, "states_at_the_fermi_level_per_eV_per_atom_of_its_element": {"Pd 4d": 1.02, "Pt 5d": 1.28, "Cu 3d": 0.31}}, "structure": {"cell": {"a": 11.585, "b": 3.888, "c": 6.03, "beta": 108.32}, "sites": [["Pd", "4i", 0.2225, 0, 0.3245], ["Pd", "4i", 0.4459, 0, 0.6745], ["Pt", "2a", 0, 0, 0], ["Pt", "4i", 0.1143, 0, 0.6773], ["Cu", "4i", 0.3307, 0, 0.999]], "relaxed_in": "r²SCAN", "starting_structure": "a calculated one from the Alexandria database"}, "ground_state": {"method": "r²SCAN", "program": "our DFT code", "energy_above_hull_meV_per_atom": 13, "magnetic_order": "none"}, "notes_on_the_results": {"notes": ["Within 1.5 eV of the Fermi level the density of states, per eV and atom and averaged over about 0.1 eV, is highest (2.03) at −0.65 eV. Within 1.5 eV of the Fermi level it is lowest (0.23) at +1.10 eV."]}, "run_times": {"this_property": ["Our DFT code, r²SCAN single point with density of states (9 atoms, 600 k-points, 3,888-point k-mesh for the density of states): 61 s on 16 vCPUs (AMD EPYC)."]}}